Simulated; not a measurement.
{"step": "Si–F + H₂O → Si–OH + HF", "site": "a dangling bond on Si, backed by three Si", "place": "0.5 Å into the Si from interface 2, the lower (001) face of Si under Al₂O₃", "stack": "Al₂O₃ on Si(001)", "series": ["water at one passivated site (at H126, a dangling bond on Si, backed by three Si) in a stack of Al₂O₃ on Si(001), by the passivant", "the step X–F + H₂O → X–OH + HF (X is the site's own atom), at the dangling bonds in a stack of Al₂O₃ on Si(001)"], "model": "The clean cell has 255 atoms and is 10.9 × 10.9 Å in the plane. It repeats 17 Å of Si and 15 Å of amorphous Al₂O₃, with no vacuum. The cell is a periodic stack of 17 Å of Si(001), at its own r²SCAN lattice in the plane, and 15 Å of amorphous Al₂O₃, of about 3.2 g/cm³. The channel's two faces have 24 Si–O and 4 Si–H bonds, and 2 Si–Si between their own atoms. The film has just enough oxygen to close every shell. The learned potentials NEP89 and PET-MAD melted the film and cooled it over about 110 ps, with restraints that kept the faces' chosen bonds, the layers and a small dipole, and kept it from crystallising. It was chosen from several such quenches for a clean gap and a weak field in the channel, in r²SCAN. r²SCAN made and undid 12 defects in it, to let it settle, and relaxed its atoms and its period. A real interface has many local structures, and this is only one model. The disorder of so small a cell leaves a built-in field of about 0.7 V/nm in the film, in HSE06, which shifts its levels with depth.", "method": "Plane-wave PAW DFT in our DFT code, with waves that fade out about a cutoff of 510 eV and end at 561, the one k-point (¼, ¼, ¼) and 0.01 eV of Gaussian smearing. A model of springs sketched routes for this step, with its possible partners and the sides from which they meet. A learned potential followed those, and proposed 3 routes. The meta-GGA r²SCAN took a single point at each one's top, and relaxed the ends of each, with all atoms free in a fixed lattice. It ran a climbing-image nudged elastic band of five inner images on 2 of them, and the one with about the lowest top is given, with a preference for the named bonds and for low ends. The screened hybrid HSE06 then relaxed that route's ends and band again. The values in the double range-separated hybrid HISS are single points on HSE06's structures. The values in r²SCAN+rVV10 and the GGA RPBE are single points on r²SCAN's structures. The periodic images of each stage's fitted dipole are removed by this study's own model of layered dielectrics. Every functional's start, top and end were solved with a search for lower electronic states. This is one step at one site of one model, and another mechanism can be lower. The energies have no vibrations, tunnelling or temperature.", "known_errors": "Against 10 measured activation energies of H₂'s reaction with dangling bonds and of the H's loss, with zero-point terms, HSE06 was 0.35 eV off on average (16% of their size). That missed our marks, but beat predicting no change between like cases. The others' mean misses were: HISS 0.36 eV (17%), r²SCAN 0.39 eV (18%). At the Si and Ge of a channel, its barriers counted from H₂ in the gas were on average 0.33 eV too low (21%), and its energies to free an H atom 0.48 eV too high (18%). Some of the measured barriers count from H₂ dissolved in the oxide, which could move that first error by 0.1 eV (6%) either way. Those are all in Si, SiGe, SiC or SiO₂, and no other material's, passivant's or step's energy was checked. In 162 cases drawn at random, a wider search from another seed found a top over 0.1 eV lower in r²SCAN for 11, by up to 1.05 eV (65% of its barrier). In 124 cases, VASP's r²SCAN barrier on the same structures differed by 0.01 eV on average (0.9%). A site alone was relaxed once from the clean stack's structure, with no search for lower forms. ", "notes": ["In HSE06 the program warned that an end may lie above its minimum, which would make the barrier from it too low.", "In HSE06 the path passes a well of at least 0.21 eV, so it is more than one step, and only one of its tops was climbed.", "In HSE06 the path dips at least 0.21 eV under its end on that side of the top, so the barrier from that dip is higher.", "The two paths differ in whether O227–Al253 and Al136–O195 change, so some of the functionals' spread may come from that."], "conventions": "The reaction energy is the end's less the start's. Each is this route's own local minimum, with the reactants or the products side by side, and their lowest form can lie well under it. Atoms keep their numbers in the clean stack, but for added ones and the site's own H, which follow those, and z runs across the layers. Each near atom is given in one periodic image, so a bond may cross the cell's edge. An IAO charge is an atom's charge in our DFT code's intrinsic atomic orbitals.", "bonds_in_HSE06": {"broken": ["Si8–F256", "Al136–O257", "O195–Al226", "O257–H259"], "formed": ["Si8–O257", "Al136–O195", "F256–H259"]}, "barrier_eV": {"HSE06": 1.42, "HISS": 1.55, "r²SCAN": 1.36, "r²SCAN+rVV10": 1.34, "RPBE": 1.11}, "reverse_barrier_eV": {"HSE06": 0.99, "HISS": 1.08, "r²SCAN": 1.0, "r²SCAN+rVV10": 1.01, "RPBE": 0.84}, "reaction_energy_eV": {"HSE06": 0.43, "HISS": 0.47, "r²SCAN": 0.36, "r²SCAN+rVV10": 0.32, "RPBE": 0.27}, "eV over the neutral passivated site alone and H₂O in the gas": {"start": {"HSE06": -0.16, "HISS": -0.25, "r²SCAN": -0.36, "r²SCAN+rVV10": -0.57, "RPBE": 0.5}, "top": {"HSE06": 1.27, "HISS": 1.3, "r²SCAN": 1.0, "r²SCAN+rVV10": 0.76, "RPBE": 1.6}, "end": {"HSE06": 0.27, "HISS": 0.22, "r²SCAN": 0.0, "r²SCAN+rVV10": -0.25, "RPBE": 0.76}}, "agreement_of_the_functionals": {"spread_of_the_barrier": "0.44 eV, or 31% of HSE06's barrier", "all_give_the_reaction_energy_one_sign": true}, "paths": {"HSE06": {"distance_along_it_angstrom": [0.0, 1.2, 2.36, 3.39, 4.91, 6.62, 8.06], "uncorrected_energy_eV": [0.0, 0.19, 0.96, 1.41, 0.46, 0.21, 0.42], "lengths_angstrom": {"Si8–F256": [1.65, 1.66, 1.69, 2.1, 3.19, 3.33, 3.37], "Si8–O257": [3.48, 3.19, 2.31, 1.88, 1.71, 1.7, 1.71], "Al136–O195": [2.32, 2.0, 1.96, 1.97, 1.97, 1.96, 1.97], "Al136–O257": [1.99, 2.07, 2.89, 3.24, 3.59, 3.7, 3.75], "O195–Al226": [2.06, 2.61, 2.72, 2.72, 2.7, 2.65, 2.69], "F256–H259": [1.57, 1.59, 1.83, 1.35, 0.97, 0.96, 0.97], "O257–H259": [0.97, 0.97, 0.96, 1.05, 1.52, 1.57, 1.55]}}, "r²SCAN": {"distance_along_it_angstrom": [0.0, 1.15, 2.07, 3.18, 4.12, 5.21, 6.11], "uncorrected_energy_eV": [0.0, 0.17, 0.77, 1.35, 0.59, 0.38, 0.35], "lengths_angstrom": {"Si8–F256": [1.66, 1.67, 1.68, 2.11, 2.93, 3.26, 3.46], "Si8–O257": [3.42, 3.15, 2.52, 1.9, 1.73, 1.72, 1.72], "Al136–O257": [2.0, 2.08, 2.67, 3.17, 3.37, 3.59, 3.79], "O195–Al226": [2.13, 2.63, 2.73, 2.74, 2.74, 2.71, 2.7], "O227–Al253": [2.2, 2.42, 2.47, 2.47, 2.44, 2.45, 2.54], "F256–H259": [1.57, 1.61, 1.8, 1.35, 0.98, 0.97, 0.98], "O257–H259": [0.98, 0.98, 0.97, 1.06, 1.47, 1.53, 1.54]}}}, "hydrogen's_vibrations_in_r²SCAN": {"moving_atoms_with_all_others_held": ["H259"], "harmonic_modes_per_cm": {"start": [749, 1204, 3385], "top": [878, 1182, 2256], "end": [873, 1023, 2718]}, "note": "The top's unstable mode needs atoms that are held here, so it isn't among these, and the top's zero-point term keeps a mode too many.", "zero_point_energy_to_add_eV": {"barrier": {"H": -0.063, "D": -0.045}, "reverse_barrier": {"H": -0.018, "D": -0.013}, "reaction_energy": {"H": -0.045, "D": -0.032}}}, "rates": {"about": "Estimates as (kT/h) exp(−barrier/kT), with any zero-point term above, and with no entropy or tunnelling. They are for atoms that already lie as at that end, so the supply of a reactant isn't in them. A barrier under 0.15 eV has none, nor has a path with no top between its ends, or an end that is held or that lies over a dip. The isotope ratio is from the harmonic partition functions of the modes above. An error of 0.1 eV is a factor of 18 at 125 °C, and of 6 at 400 °C.", "forward at 125 °C": {"log10_per_second": {"HSE06": -4.3, "HISS": -5.9, "r²SCAN": -3.5, "r²SCAN+rVV10": -3.2, "RPBE": -0.3}, "spread_in_decades": 5.6, "rate_over_that_with_D_for_every_moving_H": 1.7}, "forward at 400 °C": {"log10_per_second": {"HSE06": 3.0, "HISS": 2.0, "r²SCAN": 3.4, "r²SCAN+rVV10": 3.6, "RPBE": 5.3}, "spread_in_decades": 3.3, "rate_over_that_with_D_for_every_moving_H": 1.4}, "reverse at 125 °C": {"log10_per_second": {"r²SCAN": 0.5, "r²SCAN+rVV10": 0.4, "RPBE": 2.5}, "spread_in_decades": 2.1, "rate_over_that_with_D_for_every_moving_H": 1.2}, "reverse at 400 °C": {"log10_per_second": {"r²SCAN": 5.8, "r²SCAN+rVV10": 5.7, "RPBE": 7.0}, "spread_in_decades": 1.3, "rate_over_that_with_D_for_every_moving_H": 1.1}}, "electrons_in_HSE06": {"gap of Si, eV": 1.13, "start": {"iao_charges": {"F256": -0.51, "O257": -0.67, "H258": 0.4, "H259": 0.4, "Si8": 0.53}}, "top": {"iao_charges": {"F256": -0.61, "O257": -0.65, "H258": 0.42, "H259": 0.41, "Si8": 0.53}}, "end": {"iao_charges": {"F256": -0.48, "O257": -0.76, "H258": 0.4, "H259": 0.44, "Si8": 0.47}}}, "ends_in_HSE06": {"start": [{"atom": "F256", "bonds_angstrom": {"Si8": 1.653}}, {"atom": "O257", "bonds_angstrom": {"H259": 0.974, "H258": 0.977, "Al136": 1.99}, "bond_angles_degrees": [107.1, 110.5, 111.4]}, {"atom": "H258", "bonds_angstrom": {"O257": 0.977}}, {"atom": "H259", "bonds_angstrom": {"O257": 0.974}}, {"atom": "Si8", "bonds_angstrom": {"F256": 1.653, "Si16": 2.316, "Si15": 2.347, "Si5": 2.403}, "bond_angles_degrees": [103.6, 105.8, 106.8, 111.2, 114.3, 114.9]}], "end": [{"atom": "F256", "bonds_angstrom": {"H259": 0.968}}, {"atom": "O257", "bonds_angstrom": {"H258": 0.962, "Si8": 1.71}, "bond_angles_degrees": [112.3]}, {"atom": "H258", "bonds_angstrom": {"O257": 0.962}}, {"atom": "H259", "bonds_angstrom": {"F256": 0.968}}, {"atom": "Si8", "bonds_angstrom": {"O257": 1.71, "Si16": 2.346, "Si15": 2.349, "Si5": 2.398}, "bond_angles_degrees": [101.6, 107.3, 109.6, 109.8, 110.6, 117.3]}]}, "near_atoms_in_HSE06_angstrom": {"start": {"H259": [-0.54, -1.26, -0.09], "O257": [-1.22, -1.73, -0.61], "F256": [0.37, -0.3, 0.75], "H258": [-1.9, -1.07, -0.86], "Si8": [-0.25, -0.04, 2.26], "O123": [-2.27, 1.67, 0.39], "O215": [-1.01, 1.62, -2.28], "O246": [-0.88, -0.96, -2.99], "Al218": [0.16, 0.51, -3.2], "O223": [1.87, 0.49, -2.56], "Si5": [-2.01, 1.57, 1.98], "Al160": [-2.57, 1.51, -1.33], "O184": [1.33, -2.26, -1.84], "O203": [3.43, -0.62, -0.63], "Al136": [-0.43, -2.56, -2.24], "Si16": [1.53, 0.88, 3.43], "O135": [-3.22, 0.04, -1.92], "O119": [3.23, 2.13, 0.56], "Si15": [-1.21, -1.93, 3.26], "O222": [-0.08, -4.06, -1.29], "Si1": [2.69, 2.47, 2.12], "O195": [-2.73, -2.8, -2.46], "O117": [1.72, 3.68, 1.42], "Al140": [-2.95, -1.12, -3.17], "O125": [-2.65, -3.76, 0.57], "Si7": [-2.94, -2.99, 1.95], "O118": [-3.97, -1.79, 1.54], "O207": [2.56, 3.18, -2.18], "Al182": [2.81, 3.75, -0.34], "O185": [-0.09, 4.26, -2.32], "O124": [-0.52, 4.84, 0.66], "Al229": [-3.09, -3.88, -1.08], "Si22": [0.19, 2.19, 4.83], "Si23": [-2.46, -0.61, 4.79], "O142": [1.83, 5.16, -0.81], "Al226": [-4.48, -3.47, -3.32]}, "top, those over 0.1 Å from the start": {"H259": [0.0, 0.0, 0.0], "O257": [-0.42, -0.88, 0.38], "F256": [0.55, 1.11, 0.54], "H258": [-1.34, -0.99, 0.1], "Si8": [-0.33, -0.03, 2.05], "O123": [-2.42, 1.65, 0.36], "O246": [-0.78, -0.92, -2.83], "O184": [1.41, -2.34, -2.01], "Al136": [-0.41, -2.63, -2.35], "Si16": [1.49, 0.79, 3.3], "O135": [-3.34, 0.19, -2.08], "O222": [-0.08, -3.98, -1.22], "O195": [-2.38, -2.66, -2.23], "Al140": [-2.86, -1.1, -3.08], "O125": [-2.54, -3.59, 0.54], "Si22": [0.17, 2.12, 4.75], "Al226": [-4.65, -3.51, -3.44]}, "end, those over 0.1 Å from the start": {"H259": [0.56, 1.11, -0.05], "O257": [0.12, -0.27, 0.49], "F256": [0.76, 2.02, -0.3], "H258": [-0.63, -0.53, -0.06], "Si8": [-0.32, -0.05, 2.12], "O215": [-1.08, 1.64, -2.34], "O246": [-0.8, -0.94, -2.78], "O184": [1.4, -2.37, -2.01], "O203": [3.33, -0.58, -0.61], "Al136": [-0.43, -2.65, -2.36], "Si16": [1.49, 0.85, 3.31], "O135": [-3.38, 0.16, -2.07], "O195": [-2.4, -2.7, -2.25], "O117": [1.8, 3.75, 1.45], "Al140": [-2.88, -1.12, -3.07], "O125": [-2.55, -3.62, 0.53], "Al226": [-4.67, -3.53, -3.43]}}, "other_routes_in_r²SCAN": ["Its top lies 0.48 eV under the given one's, and in it O257–H258 also breaks, O257–H259 doesn't change as named, O203–H258 also forms and F256–H259 doesn't change as named."], "run_times": ["r²SCAN relaxation in our DFT code (255 atoms): 63 s on 16 vCPUs (AMD EPYC).", "r²SCAN single point with a search for lower states in our DFT code, 2 runs (255 atoms): 123 to 174 s each on 16 vCPUs (AMD EPYC, Intel Xeon 6975P-C).", "sketches of the reaction's routes from a model of springs: 7 s on 2 vCPUs (AMD EPYC).", "searches for saddles and their ends with a learned potential, and not DFT (258 atoms): 158 s on one shared H100.", "r²SCAN single point in our DFT code, 3 runs (258 atoms): 41 to 70 s each on 16 vCPUs (AMD EPYC, Intel Xeon).", "r²SCAN relaxation of a reaction's end in our DFT code, 5 runs (258 atoms): 91 to 1,051 s each on 16 vCPUs (AMD EPYC, Intel Xeon).", "r²SCAN relaxation of a reaction's end in our DFT code, 2 runs (255 to 258 atoms): 10 to 12 s each on one H100.", "r²SCAN elastic band in our DFT code, 2 runs (258 atoms): 39 to 46 s each on one H100.", "r²SCAN single point with a search for lower states in our DFT code, 3 runs (258 atoms): 11 to 12 s each on one H100.", "HSE06 relaxation in our DFT code (255 atoms): 289 s on 16 vCPUs (AMD EPYC).", "HSE06 single point with a search for lower states in our DFT code (255 atoms): 433 s on 32 vCPUs (AMD EPYC).", "HSE06 relaxation of a reaction's end in our DFT code, 2 runs (258 atoms): 15 to 21 s each on one H100.", "HSE06 elastic band in our DFT code (258 atoms): 84 s on one H100.", "HSE06 single point with a search for lower states in our DFT code, 4 runs (255 to 258 atoms): 32 to 33 s each on one H100.", "HSE06 relaxation of a reaction's end in our DFT code (255 atoms): 562 s on 16 vCPUs (Intel Xeon).", "HISS single point with a search for lower states in our DFT code, 4 runs (255 to 258 atoms): 48 s each on one H100.", "HISS single point with a search for lower states in our DFT code (255 atoms): 512 s on 32 vCPUs (AMD EPYC).", "RPBE single point with a search for lower states in our DFT code, 3 runs (258 atoms): 10 to 11 s each on one H100.", "RPBE single point with a search for lower states in our DFT code, 2 runs (255 atoms): 106 to 220 s each on 16 vCPUs (Intel Xeon).", "r²SCAN+rVV10 single point with a search for lower states in our DFT code, 3 runs (258 atoms): 11 s each on one H100.", "r²SCAN+rVV10 single point with a search for lower states in our DFT code, 2 runs (255 atoms): 97 to 202 s each on 16 vCPUs (AMD EPYC, Intel Xeon).", "r²SCAN displacements of hydrogen in our DFT code, 3 runs (258 atoms): 196 to 302 s each on 16 vCPUs (AMD EPYC 9755, Intel Xeon 6975P-C)."]}